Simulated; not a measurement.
{"material": "amorphous Al₆₃Si₃₁Ca₆ oxynitride with 49% N", "family": "silicate glasses and oxynitrides", "design": {"base": "Al", "second": "Ca", "second_percent": 6, "third": "Si", "third_percent": 31, "fourth": null, "fourth_percent": 0, "nitrogen": 49}, "nominal_atomic_percent": {"Al": 27.33, "Ca": 2.6, "N": 27.74, "O": 28.88, "Si": 13.45}, "method": "The learned potential PET-MAD-S 1.6 cooled 6 melts of about 101 atoms (starting temperature 3700 to 4200 K) at 81 to 92 K/ps, with its pressure corrected to DFT's, to 45% of their starting temperature, and then to 300 K in a few ps. r²SCAN+rVV10 then relaxed each glass's atoms and volume at 0 K. Springs kept the hot anions from pairing. So fast a quench leaves more disorder than a real glass has, and the composition may really crystallise or unmix. VASP then calculated the cells in r²SCAN+rVV10 at one k-point, without spin. A cell counts as relaxed if no force is over 0.15 eV/Å. A learned potential proposes how the ions follow a strain or a field, and directions in which it slides are pinned. That can leave one cell's modulus a fifth too high. The moduli are Voigt's averages, an upper bound. Neighbours are counted within 1.32 times the cation's usual distance to its three nearest anions, and their means are over the cations. The mean bond length averages each kind of bond's median. The formation energy is from the elements' crystals and molecules, whose runs had their own cutoff and k-meshes, with no correction. The electrons' responses are plain r²SCAN's. The spectrum is of independent electrons on a finer mesh, with the empty bands raised by HSE06's shift. Tauc's line is fitted where α is 30,000 to 200,000 per cm, and no gap is given where it ends well below the cells' lowest transitions. The index is at 633 nm, from ε∞ in a finite field, with that spectrum's dispersion.", "check_against_measurements": {"summary": "Against measurements on dense films and bulk glasses of oxides and oxynitrides, this method's mean error, and its root-mean-square error in a change, were: density 1% low and 5% (45 cases); Young's modulus 18% low and 21% (29 cases); index 1% high and 3% (34 cases); dielectric constant κ 3% low and 37% (76 cases); Tauc gap 13% low and 23% (31 cases, and 1 with no value). Over amorphous materials of all sorts, they were 1% high and 2% for 50 bond lengths, and 1% high and 13% for 53 coordination numbers. No formation energy or thermal conductivity was compared.", "properties": {"density": {"bar": "met", "least_change_taken_as_resolved": "12%"}, "Young's modulus": {"bar": "missed, with an error in a change of 21% (23% among films), against a bar of 11% and 64% for predicting no change", "least_change_taken_as_resolved": "26%"}, "refractive index": {"bar": "missed, with an error in a change of 4.1% among films, against a bar of 3.5% and 19% for predicting no change", "least_change_taken_as_resolved": "7%"}, "dielectric constant κ": {"bar": "missed, with an error in a change of 37% (45% among films), against a bar of 15% and 90% for predicting no change", "least_change_taken_as_resolved": "57%"}, "Tauc gap": {"bar": "missed, with an error in a change of 23%, against a bar of 9% and 39% for predicting no change", "least_change_taken_as_resolved": "26%"}, "mean bond length": {"bar": "missed, with an error in a change of 2.7% among films, against a bar of 2% and 22% for predicting no change", "least_change_taken_as_resolved": "4%"}, "mean coordination number": {"bar": "missed, with an error in a change of 13% (15% among films), against a bar of 10% and 69% for predicting no change", "least_change_taken_as_resolved": "17%"}}}, "density_g_per_cm3": {"mean": 2.985, "standard_error": 0.026, "cells": 6}, "youngs_modulus_gpa": {"mean": 174.092, "standard_error": 3.597, "cells": 6}, "refractive_index": {"mean": 1.843, "standard_error": 0.009, "cells": 4}, "static_dielectric_constant": {"mean": 9.121, "standard_error": 0.488, "cells": 4}, "tauc_gap_ev": {"mean": 4.733, "standard_error": 0.09, "cells": 4}, "mean_coordination": {"mean": 4.255, "standard_error": 0.016, "cells": 6}, "mean_bond_length_angstrom": {"mean": 1.856, "standard_error": 0.007, "cells": 6}, "formation_energy_ev_per_atom": {"mean": -2.177, "standard_error": 0.009, "cells": 6}, "reuss_lower_bound_on_youngs_modulus_gpa": 166.846, "neighbours": {"Al": {"N": {"number": 2.217, "median_distance_angstrom": 1.886}, "O": {"number": 2.03, "median_distance_angstrom": 1.821}}, "Ca": {"N": {"number": 2.25, "median_distance_angstrom": 2.532}, "O": {"number": 3.438, "median_distance_angstrom": 2.363}}, "N": {"Al": {"number": 2.19, "median_distance_angstrom": 1.886}, "Ca": {"number": 0.214, "median_distance_angstrom": 2.532}, "Si": {"number": 1.19, "median_distance_angstrom": 1.718}}, "O": {"Al": {"number": 1.926, "median_distance_angstrom": 1.821}, "Ca": {"number": 0.314, "median_distance_angstrom": 2.363}, "Si": {"number": 0.703, "median_distance_angstrom": 1.66}}, "Si": {"N": {"number": 2.469, "median_distance_angstrom": 1.718}, "O": {"number": 1.519, "median_distance_angstrom": 1.66}}}, "spectrum": {"note": "Near and below the gap it includes the defect states that so fast a quench leaves.", "photon_energy_ev": [3.7, 4.2, 4.7, 5.2, 5.7, 6.2, 6.7, 7.2, 7.7], "epsilon_2": [0.001, 0.003, 0.042, 0.156, 0.299, 0.621, 0.986, 1.429, 2.09]}, "notes_on_the_results": {"remarks": ["HSE06's highest filled and lowest empty levels at Γ, which may be a defect's, lie 3.88, 3.76, 4.30, 3.83 eV apart in the cells. It puts the six levels on each side of the gap 0.93 eV further apart, on average, than r²SCAN does.", "Tauc's line is fitted to the cells' mean r²SCAN spectrum of independent electrons, raised by that much, where α is 30,000 to 200,000 cm⁻¹. α first reaches 10,000 cm⁻¹ at 5.05 eV and 100,000 cm⁻¹ at 6.35 eV.", "The cells' own indices are 1.861, 1.819, 1.851, 1.841, and those cells' mean density is 2.964 g/cm³."]}, "run_times": ["melt and quench on the learned potential PET-MAD-S 1.6 (with VASP's single points, to correct its pressure), 6 runs (99 to 102 atoms): 6,144 to 6,447 s each on 4 vCPUs (AMD EPYC).", "r²SCAN+rVV10 relaxation in VASP, 6 runs (99 to 102 atoms): 198 to 460 s each on 16 vCPUs (AMD EPYC).", "r²SCAN response to a field in VASP, 4 runs (99 to 102 atoms): 725 to 1,109 s each on 16 vCPUs (AMD EPYC).", "r²SCAN+rVV10 force constants in VASP, 4 runs (99 to 102 atoms): 398 to 531 s each on 16 vCPUs (AMD EPYC).", "r²SCAN+rVV10 elastic constants in VASP, 6 runs (99 to 102 atoms): 427 to 1,026 s each on 16 vCPUs (AMD EPYC, Intel Xeon).", "HSE06 levels in VASP, 4 runs (99 to 102 atoms): 128 to 185 s each on 16 vCPUs (AMD EPYC, Intel Xeon).", "r²SCAN optical spectrum in VASP, 4 runs (99 to 102 atoms): 364 to 415 s each on 16 vCPUs (AMD EPYC)."]}